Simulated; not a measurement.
{"formula": "Ge2MoO6", "space_group": "C2/c", "property": "surface energy and band edges", "of": {"face": "(1 1 0)", "termination": "Ge, with 3 O at 0.15 Å beneath it as cut"}, "method": {"name": "r²SCAN+U (U = 2.7 eV on Mo) on a slab, with HSE06 for the band edges that are marked so", "program": "dft", "known_error": "Magnets with a gap are untested, and on ten faces of other crystals ionisation energies were on average 0.8 eV too low in r²SCAN and 0.4 eV off in HSE06, and up to 1.7 and 1.1 too low. No slab in those tests had a U."}, "notes": ["Those differ slightly, which adds to the error of any difference between the runs, and can by itself fail a check.", "The slab was started in the crystal's magnetic order, and no other was tried at the face.", "The moments are sizes, for each element's outermost atoms, however deep those lie. Each is within a sphere whose radius is about 0.4 of its atom's shortest bond, so a change in that bond at the face changes the value by that alone.", "The cut breaks 5.5 Ge–O (1.73 Å) bonds per nm², for the two new faces together.", "The slab is bare and stoichiometric. A learned potential (PET-OMat) chose its cut and starting positions, from which r²SCAN+U relaxed it, with its middle held. A reconstruction may have been missed.", "The remaining notes are on the crystal's structure and ground state.", "The gap in r²SCAN+U may be too narrow, but a U on Mo or W can also open a gap in a crystal that is really a metal.", "r²SCAN+U can choose the wrong magnetic order, or give one to a crystal that really has none."], "caution": "Some of these results are doubtful; see the notes after them.", "structure": {"cell": {"a": 9.91, "b": 9.035, "c": 5.649, "beta": 109.71}, "sites": [["Ge", "8f", 0.1961, 0.0879, 0.2373], ["Mo", "4e", 0, 0.4077, 0.25], ["O", "8f", 0.1138, 0.4272, 0.6428], ["O", "8f", 0.1308, 0.0087, 0.4571], ["O", "8f", 0.1357, 0.2683, 0.1957]], "relaxed_in": "r²SCAN+U (U = 2.7 eV on Mo)", "starting_structure": "a calculated one from the Alexandria database", "slab": {"atoms": 54, "thickness_A": 19.5, "surface_cell": {"a": 5.65, "b": 6.71, "gamma": 75.6}}}, "values": {"surface_energy_J_per_m2": 0.79, "ionisation_energy_eV": 6.63, "electron_affinity_eV": 5.21, "ionisation_energy_hse06_eV": 6.67, "electron_affinity_hse06_eV": 4.89, "gap_at_face_eV": 1.42, "tensile_surface_stress_averaged_over_directions_N_per_m": 0.7, "outer_atoms_move_out_from_slab_middle_A": {"Ge": 0.34}, "moment_within_spheres_of_topmost_atoms_μB": {"Mo": 0.41}, "their_moment_within_spheres_in_the_crystal_μB": {"Mo": 1.07}}, "ground_state": {"method": "r²SCAN+U", "program": "dft", "energy_above_hull_meV_per_atom": 109, "magnetic_order": "ferromagnetic"}, "notes_on_the_results": {"notes": ["The surface energy isn't converged with thickness, or else the two slabs' spins or orbitals are in different states: a thinner slab gives 0.69 J/m².", "In HSE06 the crystal and the slab may have their open shells in different states, so its band edges are less sure.", "In the slab's middle, the orbitals that have a U started from the crystal's own filling. Near its faces they went on from a thinner slab's, which had started from that too. The free atoms were slightly shaken. Some or all of the outer Mo ions ended in another filling than the crystal's. The outer ions' other fillings weren't searched, and one may lie lower.", "The remaining notes are on the crystal's structure and ground state.", "A U works against bonds between atoms of Mo or W, and favours moments in their place. In this crystal, atoms of Mo or W have moments, and their polyhedra share edges or faces. Not all such neighbours really bond. But if these do, their moments, their couplings and the gap may be false, and a form with shorter bonds may be more stable. An oxide may also seem much more stable than it is: of 36 with such moments, the U lowered the energy above the hull in 28, and by over 100 meV per atom in 11."]}, "run_times": {"this_property": ["The learned potential PET-OMat, first guess at the structure, which DFT may not use (18 atoms): 8 s on 4 vCPUs (Intel Xeon).", "The learned potential PET-OMat, screening and relaxations of candidate slabs, 4 runs: from 77 s (at most 96 atoms, 1 face) to 9.1 min (at most 200 atoms, 2 faces) on 16 vCPUs, summing to 19 min.", "r²SCAN+U relaxation in a fixed cell, 2 runs (spin-polarised): 4 s (18 atoms, 54 k-points, 6 steps) and 10 s (54 atoms, 9 k-points, cell with vacuum, 10 steps) on one H100 GPU.", "r²SCAN+U relaxation in a fixed cell, 5 runs (spin-polarised, cell with vacuum): from 69 s (36 atoms, 9 k-points, 10 steps) to 5.5 min (54 atoms, 6 k-points, 33 steps) on 16 vCPUs, summing to 17 min.", "r²SCAN+U relaxation in a fixed cell, 3 runs (spin-polarised): from 81 s (18 atoms, 72 k-points, 6 steps) to 17 min (36 atoms, 9 k-points, cell with vacuum, 11 steps) on 4 vCPUs, summing to 20 min.", "r²SCAN+U single point, 4 runs (spin-polarised): from 21 s (18 atoms, 54 k-points) to 88 s (36 atoms, 12 k-points, cell with vacuum) on 4 vCPUs, summing to 2.8 min.", "r²SCAN+U single point (54 atoms, 9 k-points, spin-polarised, cell with vacuum): 4 s on one H100 GPU.", "r²SCAN+U single point, 10 runs (spin-polarised): from 21 s (36 atoms, 6 k-points, cell with vacuum) to 16 min (90 atoms, 60 k-points, cell with vacuum) on 16 vCPUs (AMD EPYC), summing to 28 min.", "r²SCAN+U single point with band energies, 3 runs (spin-polarised, cell with vacuum): from 2.4 min (54 atoms, 12 k-points, bands at 29 k-points) to 6.1 min (90 atoms, 12 k-points, bands at 22 k-points) on 16 vCPUs (AMD EPYC), summing to 13 min.", "r²SCAN+U single point with band energies (18 atoms, 36 k-points, bands at 1 k-point, spin-polarised): 21 s on 4 vCPUs (AMD EPYC).", "HSE06 single point with band energies (18 atoms, 36 k-points, bands at 5 k-points, spin-polarised): 51 s on 16 vCPUs (AMD EPYC).", "PBEsol+U single point, 2 runs (18 atoms, 12 k-points, spin-polarised): 7 to 14 s each on 4 vCPUs (Intel Xeon).", "PBEsol+U search for the lowest filling of the orbitals (18 atoms, 12 k-points, spin-polarised, light settings): 51 s on 4 vCPUs (Intel Xeon).", "HSE06 single point with band energies (18 atoms, 36 k-points, bands at 5 k-points, spin-polarised): 2.8 min on 16 vCPUs (AMD EPYC).", "HSE06 single point, 3 runs (spin-polarised, cell with vacuum): from 16 min (36 atoms, 6 k-points) to 64 min (54 atoms, 6 k-points) on 16 vCPUs (AMD EPYC), summing to 2.1 h.", "Together these used 57 vCPU-hours and 19 s of an H100.", "These runs were for 4 cuts of its faces together."]}}